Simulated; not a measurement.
{"formula": "SrBiS2F", "space_group": "P4/nmm", "property": "surface energy and band edges", "of": {"face": "(0 0 1)", "termination": "S, with Bi at 0.29 Å beneath it as cut"}, "method": {"name": "r²SCAN+rVV10 on a slab, with HSE06 for the band edges that are marked so", "program": "dft", "known_error": "In our tests on ten faces, ionisation energies were on average 0.4 eV off in HSE06 and 0.8 in r²SCAN, and up to 1.1 and 1.7 too low (MgO), and seven faces' affinities 0.3 and 0.4 eV off on average, and up to 0.9 and 1.2; the surface energy is untested."}, "notes": ["Layers, chains or molecules can stay where the learned potential left them, with forces under the limit, so the outer atoms' moves are unsure.", "The cut breaks only long contacts, 12.3 Bi–S (3.37 Å) per nm², for the two new faces together.", "The slab is bare and stoichiometric. A learned potential (PET-OMat) chose its cut and starting positions, from which r²SCAN+rVV10 relaxed it, with its middle held. A reconstruction may have been missed.", "The remaining notes are on the crystal's structure and ground state.", "The ground state's two gaps alone don't show whether spin–orbit coupling has inverted the bands.", "Without spin–orbit coupling, the gap in r²SCAN+rVV10 of a compound of Pb, Bi or Po can be far wider than the real one, as it is in PbTe and Bi₂Te₃.", "With spin–orbit coupling a gap in r²SCAN+rVV10 is usually too narrow, unless the bands are inverted, so it needn't be nearer the real one than the gap without."], "caution": "Some of these results are doubtful; see the notes after them.", "structure": {"origin_choice": 2, "cell": {"a": 4.03, "c": 13.905}, "sites": [["Sr", "2c", 0.25, 0.25, 0.1031], ["Bi", "2c", 0.25, 0.25, 0.6315], ["S", "2c", 0.25, 0.25, 0.3891], ["S", "2c", 0.25, 0.25, 0.81], ["F", "2a", 0.75, 0.25, 0]], "relaxed_in": "r²SCAN+rVV10", "starting_structure": "a measured one from the Crystallography Open Database", "slab": {"atoms": 20, "thickness_A": 27.8, "surface_cell": {"a": 4.03, "b": 4.03, "gamma": 90.0}}}, "values": {"surface_energy_J_per_m2": 0.28, "ionisation_energy_eV": 5.33, "electron_affinity_eV": 4.33, "ionisation_energy_hse06_eV": 5.46, "electron_affinity_hse06_eV": 4.24, "gap_at_face_eV": 1.0, "tensile_surface_stress_averaged_over_directions_N_per_m": 0.1, "outer_atoms_move_out_from_slab_middle_A": {"S": -0.1}}, "ground_state": {"method": "r²SCAN+rVV10", "program": "dft", "energy_above_hull_meV_per_atom": 0, "magnetic_order": "none"}, "notes_on_the_results": {"notes": ["The values leave out spin–orbit coupling, which takes the crystal's gap from 1.00 to 0.49 eV, and can move both band edges. If it inverts the bands, the real face may have states that cross the gap."]}, "run_times": {"this_property": ["The learned potential PET-OMat, first guess at the structure, which DFT may not use (10 atoms): 11 s on 4 vCPUs (AMD EPYC).", "The learned potential PET-OMat, screening and relaxations of candidate slabs, 3 runs (at most 128 atoms): from 35 s (1 face) to 3.2 min (13 faces) on 16 vCPUs (Intel Xeon), summing to 4.7 min.", "r²SCAN+rVV10 relaxation in a fixed cell (10 atoms, 16 k-points, cell with vacuum, 5 steps): 13 s on 4 vCPUs (AMD EPYC).", "r²SCAN+rVV10 relaxation in a fixed cell, 7 runs (cell with vacuum): from 8 s (20 atoms, 16 k-points, 2 steps) to 57 s (60 atoms, 6 k-points, 6 steps) on 16 vCPUs (AMD EPYC), summing to 4.4 min.", "r²SCAN+rVV10 single point, 8 runs: from 6 s (10 atoms, 50 k-points) to 36 s (40 atoms, 3 k-points, cell with vacuum) on 4 vCPUs (AMD EPYC), summing to 1.8 min.", "r²SCAN+rVV10 single point, 8 runs (cell with vacuum): from 12 s (30 atoms, 10 k-points) to 40 s (60 atoms, 8 k-points) on 16 vCPUs (AMD EPYC), summing to 3.5 min.", "r²SCAN+rVV10 single point with band energies, 4 runs (cell with vacuum): from 9 s (20 atoms, 25 k-points, bands at 23 k-points) to 1.9 min (60 atoms, 8 k-points, bands at 22 k-points) on 16 vCPUs (AMD EPYC), summing to 4.1 min.", "r²SCAN+rVV10 single point with band energies, 2 runs (10 atoms, bands at 1 k-point): 6 s (36 k-points) and 9 s (98 k-points) on 4 vCPUs (AMD EPYC).", "HSE06 single point with band energies (10 atoms, 98 k-points, bands at 1 k-point): 17 s on 16 vCPUs (AMD EPYC).", "HSE06 single point, 4 runs (cell with vacuum): from 8 s (10 atoms, 9 k-points) to 80 s (40 atoms, 3 k-points) on 16 vCPUs (AMD EPYC), summing to 3.4 min.", "Together these used 5.6 vCPU-hours.", "These runs were for 4 cuts of its faces together."]}}